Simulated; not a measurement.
{"formula": "AgCrS2", "space_group": "R3m", "property": "surface energy and band edges", "of": {"face": "(1 0 -1 1)", "terminations": ["S, with Ag at 0.36 Å beneath it as cut", "S, with Cr at 0.81 Å beneath it as cut"]}, "method": {"name": "r²SCAN on a slab", "program": "dft"}, "notes": ["The cut breaks 8.2 Cr–S (2.39 to 2.45 Å) and 4.1 Ag–S (2.71 Å) bonds per nm², for the two new faces together.", "The slab's two sides differ, so its energy and stress are their means, and any pair of numbers is in the order of the terminations.", "The slab is bare and stoichiometric. A learned potential (PET-OMat) chose its cut.", "The remaining notes are on the crystal's structure and ground state.", "A real form can lie above another if it is made at high pressure or temperature. DFT can also misrank two forms, as r²SCAN puts rutile above anatase, and hcp Co above bcc.", "r²SCAN can choose the wrong magnetic order, or give one to a crystal that really has none."], "caution": "Some of these results are doubtful; see the notes after them.", "structure": {"cell": {"a": 3.529, "c": 20.387}, "sites": [["Ag", "3a", 0, 0, 0], ["Cr", "3a", 0, 0, 0.1537], ["S", "3a", 0, 0, 0.4206], ["S", "3a", 0, 0, 0.8816]], "relaxed_in": "r²SCAN", "starting_structure": "a measured one from the Crystallography Open Database", "slab": {"atoms": 48, "thickness_A": 18.1, "surface_cell": {"a": 3.53, "b": 13.74, "gamma": 90.0}}}, "values": {"mean_surface_energy_J_per_m2": null, "ionisation_energy_eV": null, "electron_affinity_eV": null}, "ground_state": {"method": "r²SCAN", "program": "dft", "energy_above_hull_meV_per_atom": 13, "magnetic_order": "antiferromagnetic"}, "notes_on_the_results": {"notes": ["As cut, the slab has an electric field inside, from a polar cut or from charge that passes between its sides, and it wasn't relaxed. Another termination of this face needn't have one. Such a field tilts a slab's levels, and makes its energy depend on its thickness. So its figures are unreliable, and none is given as a value.", "The remaining notes are on the crystal's structure and ground state.", "The crystal lies 13 meV per atom above another structure of this formula, one built by analogy with a form of AuCrS₂, in space group R-3m.", "Without a U, the gap in r²SCAN of a compound with moments on an open d shell can be several times too narrow."], "on_the_method": {"known_error": "None applies, since it gives no value."}}, "run_times": {"this_property": ["The learned potential PET-OMat, first guess at the structure, which DFT may not use (8 atoms): 12 s on 4 vCPUs (AMD EPYC).", "The learned potential PET-OMat, screening and relaxations of candidate slabs, 5 runs (at most 96 atoms): from 33 s (1 face) to 3.9 min (12 faces) on 16 vCPUs, summing to 11 min.", "r²SCAN single point, 25 runs (spin-polarised): from 12 s (16 atoms, 60 k-points) to 8.3 min (80 atoms, 48 k-points, cell with vacuum) on 16 vCPUs, summing to 62 min.", "r²SCAN single point, 6 runs (spin-polarised): from 20 s (8 atoms, 96 k-points) to 55 s (16 atoms, 24 k-points, cell with vacuum) on 4 vCPUs (AMD EPYC), summing to 2.8 min.", "r²SCAN relaxation in a fixed cell, 6 runs (spin-polarised, cell with vacuum): from 17 s (16 atoms, 15 k-points, 4 steps) to 16 min (80 atoms, 22 k-points, 9 steps) on 16 vCPUs (AMD EPYC), summing to 28 min.", "HSE06 single point with band energies (8 atoms, 64 k-points, bands at 4 k-points, spin-polarised): 32 s on 16 vCPUs (AMD EPYC).", "r²SCAN single point with band energies (8 atoms, 64 k-points, bands at 1 k-point, spin-polarised): 7 s on 4 vCPUs (AMD EPYC).", "r²SCAN single point with band energies (80 atoms, 48 k-points, bands at 16 k-points, spin-polarised, cell with vacuum): 11 min on 16 vCPUs (AMD EPYC).", "HSE06 single point (16 atoms, 24 k-points, spin-polarised, cell with vacuum): 15 min on 16 vCPUs (AMD EPYC).", "HSE06 single point (56 atoms, 6 k-points, spin-polarised, cell with vacuum): 97 min on 32 vCPUs (AMD EPYC).", "Together these used 86 vCPU-hours.", "These runs were for 8 cuts of its faces together."]}}